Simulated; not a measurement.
{"material": "Pb(111) on SnO₂(110) (rutile structure)", "family": "metal films on oxides and halides", "design": {"metal": "Pb(111)", "substrate": "SnO2(110)"}, "interface": "Pb(111) on SnO₂(110) (rutile structure)", "metal_structure": "fcc", "model": "A clean film on a clean face, at 0 K. It is strained to a common cell with at least six of its atoms to a layer, and never to a smaller one or a multiple of that, even where the two lattices match, so it usually meets the face at many different sites. The work of adhesion is the work to part them, or twice the metal's surface energy if that is less. The contact angle follows from it by the Young–Dupré equation.", "method": "r²SCAN+rVV10 with PAW at 450 eV, in the DFT code. The learned potential PET-MAD searched for the face's reconstruction and the film's placing, and DFT relaxed the lowest that it found, with the ceramic's lower half held and the film's outer layers rigid. There is no dipole correction. Each material's crystal and surface energy, and an insulator's band edges, were calculated once beforehand, and aren't among this design's timed runs.", "check_against_measurements": {"summary": "The work of adhesion was compared with published wetting, mostly read at second hand (Harding 1970, Ogino 1973, Li 1992, Gladkikh 2015, and others). Nearly all is of liquid drops, whose works were divided by 0.78, the median ratio of the liquids' measured tensions to the calculated surface energies. On 46 pairs, changes were 0.73 J/m² off, against 0.84 for predicting none, but changes of substrate alone were no better than predicting none, and Fe, Co and Ni on silica came out about 1 J/m² too low. So the least change is supported only for a change of metal. A single contact angle, fitted to all pairs, does better, at 0.60. Pairs that reacted in the laboratory were left out, though some are allowed here, such as Ti on MgO. The angle was not scored, and the height and the barrier are unchecked. Three pairs that were found later, on Y₂O₃ and BaTiO₃, were missed by 0.4 to 0.6 J/m², and leave those figures nearly as they are. Only 16 of the listed crystals were compared, so the rest are unchecked, as are films of Sb, Bi and compounds.", "properties": {"work of adhesion": {"bar": "missed, with an error in a change of 0.73 J/m² where at most 0.45 was allowed, and 73% of signs right where 80% were needed", "least_change_taken_as_resolved": "0.8 J/m²"}}, "failed": {"a work of adhesion's change between two substrates": "an error in a change of 0.68 J/m², against a bar of 0.45 and 0.60 for predicting no change"}}, "warnings": ["A barrier below about 1 eV may be no barrier at all, since r²SCAN's Fermi level stops near its own conduction edge, which lies up to 0.8 eV below HSE06's."], "caution": "Some of these results are doubtful; see the notes after them.", "work_of_adhesion_J_per_m2": 0.93, "work_to_part_J_per_m2": 1.08, "work_to_part_before_sides_relax_J_per_m2": 1.44, "work_to_part_by_PET_MAD_J_per_m2": 0.72, "given_back_as_sides_relax_J_per_m2": {"film": 0.06, "ceramic": 0.3}, "contact_angle_degrees": 0, "metal_surface_energy_J_per_m2": 0.47, "ceramic_surface_energy_mean_of_both_faces_J_per_m2": 1.61, "first_layer_above_highest_ceramic_atom_angstrom": 1.86, "first_layer_to_nearest_ceramic_atom": {"Pb–O": {"least_angstrom": 2.3, "mean_angstrom": 2.69, "film_atoms": 11, "film_atoms_near_the_least": 8, "near_means_within_angstrom": 0.35}, "Pb–Sn": {"least_angstrom": 3.17, "mean_angstrom": 3.54, "film_atoms": 11, "film_atoms_near_the_least": 5, "near_means_within_angstrom": 0.35}}, "in_the_top_angstrom_of_a_cell_of_the_bare_face": "1 O", "area_angstrom2": 128.8, "film_principal_strains": [0.054, 0.0451], "angle_as_laid_between_film_shortest_in_plane_bond_and_face_shortest_repeat_degrees": 29.8, "k_mesh": [4, 2, 1], "electron_barrier_with_HSE06_edges_eV": -0.49, "ceramic_HSE06_gap_on_its_mesh_eV": 2.92, "barrier_range_over_the_middle_atoms_eV": 0.75, "barrier_definition": "The bulk's HSE06 conduction edge, lined up on the electrostatic potential at the slab's middle atoms, less the slab's r²SCAN+rVV10 Fermi level. The range is the span of those atoms' line-ups. That span is between single sites of a thin, relaxed slab, and isn't the mean's error. In 173 test designs the innermost atoms alone moved the mean by at most about 0.25 eV.", "bulk_HSE06_and_r2SCAN_edges_seconds_on_16_CPUs": 33, "structure_relaxed_by_PET_MAD": {"cell_angstrom": [[0.0, -6.395, 0.0], [20.135, -3.197, 0.0], [0.0, 0.0, 30.799]], "elements": ["O", "O", "O", "O", "O", "O", "Sn", "Sn", "Sn", "Sn", "Sn", "Sn", "Sn", "Sn", "Sn", "Sn", "Sn", "Sn", "O", "O", "O", "O", "O", "O", "O", "O", "O", "O", "O", "O", "O", "O", "O", "O", "O", "O", "O", "O", "O", "O", "O", "O", "Sn", "Sn", "Sn", "Sn", "Sn", "Sn", "Sn", "Sn", "Sn", "Sn", "Sn", "Sn", "O", "O", "O", "O", "O", "O", "O", "O", "O", "O", "O", "O", "O", "O", "O", "O", "O", "O", "O", "O", "O", "O", "O", "O", "Sn", "Sn", "Sn", "Sn", "Sn", "Sn", "Sn", "Sn", "Sn", "Sn", "Sn", "Sn", "O", "O", "O", "O", "O", "O", "O", "O", "O", "O", "O", "O", "O", "O", "O", "O", "O", "O", "Pb", "Pb", "Pb", "Pb", "Pb", "Pb", "Pb", "Pb", "Pb", "Pb", "Pb", "Pb", "Pb", "Pb", "Pb", "Pb", "Pb", "Pb", "Pb", "Pb", "Pb", "Pb", "Pb", "Pb", "Pb", "Pb", "Pb", "Pb", "Pb", "Pb", "Pb", "Pb", "Pb", "Pb", "Pb", "Pb", "Pb", "Pb", "Pb", "Pb", "Pb", "Pb", "Pb", "Pb"], "positions_angstrom": [[10.067, -6.395, 5.5], [3.355, -6.395, 5.5], [10.067, -3.197, 5.5], [3.355, -3.197, 5.5], [16.778, -6.395, 5.5], [16.778, -3.197, 5.5], [13.423, -6.395, 6.886], [6.712, -6.395, 6.886], [13.423, -3.198, 6.886], [6.712, -3.198, 6.886], [-0.0, -3.198, 6.886], [-0.0, -0.0, 6.886], [10.068, -4.796, 6.672], [3.356, -4.796, 6.672], [10.068, -1.599, 6.672], [3.356, -1.599, 6.672], [16.779, -4.796, 6.672], [16.779, -7.994, 6.672], [7.956, -4.796, 6.657], [1.244, -4.796, 6.657], [7.956, -1.599, 6.657], [1.244, -1.599, 6.657], [14.668, -4.796, 6.657], [14.668, -7.994, 6.657], [12.179, -4.796, 6.657], [5.467, -4.796, 6.657], [12.179, -7.994, 6.657], [5.467, -1.599, 6.657], [18.891, -4.796, 6.657], [18.891, -7.994, 6.657], [10.068, -6.395, 8.12], [3.356, -6.395, 8.12], [10.068, -3.198, 8.12], [3.356, -3.198, 8.12], [16.78, -6.395, 8.12], [16.78, -3.198, 8.12], [13.423, -6.395, 8.879], [6.712, -6.395, 8.879], [13.423, -3.197, 8.879], [6.712, -3.197, 8.879], [-0.0, -3.197, 8.879], [-0.0, -0.0, 8.879], [10.068, -6.395, 10.178], [3.356, -6.395, 10.178], [10.068, -3.197, 10.178], [3.356, -3.197, 10.178], [16.78, -6.395, 10.178], [16.78, -3.197, 10.178], [13.424, -4.796, 10.178], [6.712, -4.796, 10.178], [13.424, -7.994, 10.178], [6.712, -1.599, 10.178], [0.0, -1.599, 10.178], [0.0, -4.796, 10.178], [11.371, -4.796, 10.178], [4.66, -4.796, 10.178], [11.371, -7.994, 10.178], [4.66, -1.599, 10.178], [18.083, -4.796, 10.178], [18.083, -7.994, 10.178], [8.764, -4.796, 10.178], [2.052, -4.796, 10.178], [8.764, -1.599, 10.178], [2.052, -1.599, 10.178], [15.476, -4.796, 10.178], [15.476, -7.994, 10.178], [13.411, -6.395, 11.463], [6.712, -6.395, 11.456], [13.422, -3.198, 11.55], [6.712, -3.198, 11.559], [-0.001, -3.198, 11.546], [0.009, -0.0, 11.465], [10.081, -6.393, 12.26], [3.347, -6.393, 12.256], [10.062, -3.196, 12.261], [3.371, -3.198, 12.258], [16.82, -6.397, 12.258], [16.743, -3.199, 12.258], [13.408, -6.395, 13.446], [6.717, -6.394, 13.433], [13.458, -3.197, 13.635], [6.714, -3.197, 13.656], [20.11, -6.395, 13.626], [20.163, -3.197, 13.453], [10.071, -4.8, 13.576], [3.361, -4.802, 13.574], [10.073, -1.593, 13.575], [3.359, -1.593, 13.57], [16.784, -4.8, 13.572], [16.785, -7.998, 13.574], [8.011, -4.853, 13.667], [1.3, -4.818, 13.66], [8.012, -1.541, 13.661], [1.299, -1.575, 13.657], [14.726, -4.868, 13.64], [14.727, -7.923, 13.636], [12.132, -4.824, 13.671], [5.421, -4.854, 13.664], [12.134, -7.964, 13.671], [5.42, -1.539, 13.662], [18.84, -4.726, 13.636], [18.842, -8.064, 13.641], [10.09, -6.394, 14.933], [3.342, -6.396, 14.924], [10.043, -3.197, 14.864], [3.39, -3.197, 14.858], [16.857, -6.401, 14.9], [16.711, -3.205, 14.896], [12.019, -6.305, 16.719], [10.545, -9.534, 17.102], [8.425, -6.42, 16.771], [15.564, -6.416, 16.858], [13.988, -9.568, 16.709], [19.527, -6.348, 16.691], [17.936, -9.64, 16.884], [23.017, -12.732, 17.096], [21.441, -9.521, 16.732], [26.787, -12.781, 16.8], [25.044, -9.626, 16.789], [12.479, -8.212, 19.606], [10.185, -5.491, 19.528], [8.435, -8.529, 19.541], [16.042, -8.553, 19.477], [13.814, -5.053, 19.604], [19.681, -8.229, 19.573], [17.418, -11.764, 19.492], [23.273, -8.672, 19.543], [21.016, -11.416, 19.592], [26.812, -8.493, 19.638], [25.021, -11.703, 19.615], [12.16, -10.57, 22.439], [10.329, -7.373, 22.439], [8.498, -4.176, 22.439], [15.82, -10.57, 22.439], [13.99, -7.373, 22.439], [19.482, -10.57, 22.439], [17.651, -7.373, 22.439], [23.142, -10.57, 22.439], [21.312, -7.373, 22.439], [26.803, -10.57, 22.439], [24.973, -7.373, 22.439], [12.16, -6.307, 25.299], [10.329, -9.505, 25.299], [8.499, -6.307, 25.299], [15.82, -6.307, 25.299], [13.99, -9.505, 25.299], [19.482, -6.307, 25.299], [17.651, -9.505, 25.299], [23.142, -12.702, 25.299], [21.312, -9.505, 25.299], [26.804, -12.702, 25.299], [24.973, -9.505, 25.299]]}, "structure_relaxed_by_DFT": {"cell_angstrom": [[0.0, -6.395, 0.0], [20.135, -3.197, 0.0], [0.0, 0.0, 30.799]], "elements": ["O", "O", "O", "O", "O", "O", "Sn", "Sn", "Sn", "Sn", "Sn", "Sn", "Sn", "Sn", "Sn", "Sn", "Sn", "Sn", "O", "O", "O", "O", "O", "O", "O", "O", "O", "O", "O", "O", "O", "O", "O", "O", "O", "O", "O", "O", "O", "O", "O", "O", "Sn", "Sn", "Sn", "Sn", "Sn", "Sn", "Sn", "Sn", "Sn", "Sn", "Sn", "Sn", "O", "O", "O", "O", "O", "O", "O", "O", "O", "O", "O", "O", "O", "O", "O", "O", "O", "O", "O", "O", "O", "O", "O", "O", "Sn", "Sn", "Sn", "Sn", "Sn", "Sn", "Sn", "Sn", "Sn", "Sn", "Sn", "Sn", "O", "O", "O", "O", "O", "O", "O", "O", "O", "O", "O", "O", "O", "O", "O", "O", "O", "O", "Pb", "Pb", "Pb", "Pb", "Pb", "Pb", "Pb", "Pb", "Pb", "Pb", "Pb", "Pb", "Pb", "Pb", "Pb", "Pb", "Pb", "Pb", "Pb", "Pb", "Pb", "Pb", "Pb", "Pb", "Pb", "Pb", "Pb", "Pb", "Pb", "Pb", "Pb", "Pb", "Pb", "Pb", "Pb", "Pb", "Pb", "Pb", "Pb", "Pb", "Pb", "Pb", "Pb", "Pb"], "positions_angstrom": [[10.067, -6.395, 5.5], [3.355, -6.395, 5.5], [10.067, -3.197, 5.5], [3.355, -3.197, 5.5], [16.778, -6.395, 5.5], [16.778, -3.197, 5.5], [13.423, -6.395, 6.886], [6.712, -6.395, 6.886], [13.423, -3.198, 6.886], [6.712, -3.198, 6.886], [-0.0, -3.198, 6.886], [-0.0, -0.0, 6.886], [10.068, -4.796, 6.672], [3.356, -4.796, 6.672], [10.068, -1.599, 6.672], [3.356, -1.599, 6.672], [16.779, -4.796, 6.672], [16.779, -7.994, 6.672], [7.956, -4.796, 6.657], [1.244, -4.796, 6.657], [7.956, -1.599, 6.657], [1.244, -1.599, 6.657], [14.668, -4.796, 6.657], [14.668, -7.994, 6.657], [12.179, -4.796, 6.657], [5.467, -4.796, 6.657], [12.179, -7.994, 6.657], [5.467, -1.599, 6.657], [18.891, -4.796, 6.657], [18.891, -7.994, 6.657], [10.068, -6.395, 8.12], [3.356, -6.395, 8.12], [10.068, -3.198, 8.12], [3.356, -3.198, 8.12], [16.78, -6.395, 8.12], [16.78, -3.198, 8.12], [13.423, -6.395, 8.879], [6.712, -6.395, 8.879], [13.423, -3.197, 8.879], [6.712, -3.197, 8.879], [-0.0, -3.197, 8.879], [-0.0, 0.0, 8.879], [10.068, -6.395, 10.178], [3.356, -6.395, 10.178], [10.068, -3.197, 10.178], [3.356, -3.197, 10.178], [16.78, -6.395, 10.178], [16.78, -3.197, 10.178], [13.424, -4.796, 10.178], [6.712, -4.796, 10.178], [13.424, -7.994, 10.178], [6.712, -1.599, 10.178], [0.0, -1.599, 10.178], [0.0, -4.796, 10.178], [11.371, -4.796, 10.178], [4.66, -4.796, 10.178], [11.371, -7.994, 10.178], [4.66, -1.599, 10.178], [18.083, -4.796, 10.178], [18.083, -7.994, 10.178], [8.764, -4.796, 10.178], [2.052, -4.796, 10.178], [8.764, -1.599, 10.178], [2.052, -1.599, 10.178], [15.476, -4.796, 10.178], [15.476, -7.994, 10.178], [13.408, -6.396, 11.485], [6.71, -6.393, 11.473], [13.422, -3.198, 11.512], [6.71, -3.199, 11.523], [-0.002, -3.198, 11.512], [0.01, -0.0, 11.484], [10.07, -6.396, 12.236], [3.352, -6.394, 12.231], [10.056, -3.196, 12.233], [3.37, -3.197, 12.228], [16.806, -6.398, 12.235], [16.758, -3.201, 12.235], [13.405, -6.399, 13.508], [6.709, -6.393, 13.481], [13.44, -3.2, 13.571], [6.709, -3.195, 13.592], [20.116, -6.397, 13.572], [20.149, -3.2, 13.506], [10.06, -4.797, 13.55], [3.358, -4.796, 13.546], [10.06, -1.597, 13.556], [3.356, -1.595, 13.544], [16.777, -4.8, 13.558], [16.778, -7.997, 13.557], [8.007, -4.823, 13.614], [1.305, -4.798, 13.601], [8.008, -1.568, 13.602], [1.303, -1.6, 13.609], [14.725, -4.835, 13.586], [14.725, -7.962, 13.585], [12.112, -4.799, 13.613], [5.411, -4.826, 13.624], [12.114, -7.997, 13.622], [5.408, -1.566, 13.604], [18.83, -4.765, 13.596], [18.831, -8.032, 13.602], [10.073, -6.396, 14.895], [3.329, -6.393, 14.879], [10.002, -3.197, 14.843], [3.395, -3.195, 14.829], [16.812, -6.4, 14.876], [16.734, -3.201, 14.874], [12.023, -6.338, 16.613], [10.879, -9.66, 16.974], [8.281, -6.326, 16.687], [15.411, -6.463, 16.773], [14.155, -9.66, 16.666], [19.437, -6.401, 16.684], [18.092, -9.643, 16.802], [22.758, -12.735, 16.995], [21.473, -9.534, 16.626], [26.722, -12.626, 16.752], [25.077, -9.637, 16.754], [12.52, -8.204, 19.471], [10.152, -5.532, 19.426], [8.613, -8.654, 19.163], [16.094, -8.652, 19.37], [13.797, -5.056, 19.492], [19.704, -8.222, 19.491], [17.379, -11.863, 19.355], [23.304, -8.678, 19.427], [20.982, -11.386, 19.489], [26.802, -8.385, 19.503], [24.988, -11.814, 19.443], [12.155, -10.54, 22.205], [10.324, -7.342, 22.205], [8.494, -4.145, 22.205], [15.816, -10.54, 22.205], [13.985, -7.342, 22.205], [19.477, -10.54, 22.205], [17.646, -7.342, 22.205], [23.138, -10.54, 22.205], [21.307, -7.342, 22.205], [26.799, -10.54, 22.205], [24.968, -7.342, 22.205], [12.155, -6.276, 25.066], [10.324, -9.474, 25.066], [8.494, -6.276, 25.066], [15.816, -6.276, 25.066], [13.985, -9.474, 25.066], [19.477, -6.276, 25.066], [17.646, -9.474, 25.066], [23.138, -12.671, 25.066], [21.307, -9.474, 25.066], [26.799, -12.671, 25.066], [24.968, -9.474, 25.066]]}, "work_of_adhesion_is_capped": "The calculated work to part is larger than the metal's own work of cohesion, so the work of adhesion is the latter. The work to part is the interface's, and a margin of under about 0.1 J/m² doesn't settle which would break first.", "notes_on_the_results": {"known_limit": "The work to part is the strained film's, while the metal's surface energy is the unstrained one. The contact angle, the cap on the work of adhesion and any interface energy therefore mix the two, and may be biased where the strain changes the film's area by over 5%, as it does in this cell. The size of that bias wasn't calculated. The size of a negative barrier is unsure. Such a value says only that this method finds no barrier, with r²SCAN+rVV10's Fermi level above even HSE06's bulk conduction edge. Electrons can then enter the ceramic and bend its bands over 1 to 3 nm, so the value depends on the depth at which it's read, which here is the middle of a thin slab. On TiO₂ and titanates, and less so on NaTaO₃ and WO₃, a negative value may come more from the line-up than from bending, as it depends on which atoms place the edge. Which atoms place the edge correctly wasn't established."}, "run_times": ["search of a film's placings with PET-MAD (152 atoms): 136 s on 16 vCPUs (AMD EPYC).", "r²SCAN+rVV10 relaxation of a slab, 5 runs (44 to 152 atoms): 70 to 735 s each on 16 vCPUs (AMD EPYC, Intel Xeon).", "r²SCAN+rVV10 levels of a slab (152 atoms): 177 s on 16 vCPUs (AMD EPYC)."]}